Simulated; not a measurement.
{"formula": "RbAuF4", "space_group": "I4/mcm", "property": "Seebeck coefficient against doping and temperature", "of": {"carriers": "holes"}, "method": {"name": "Boltzmann equation at a constant relaxation time, on HSE06's bands with spin–orbit coupling, as our own script fitted them to its levels and r²SCAN's", "program": "The DFT code and BoltzTraP2 26.3.1", "known_error": "In our only tests with gaps over 1 eV in r²SCAN, on three oxides and TiCoSb, whose gaps reach 2.2 eV, it fell short of all 14 measured coefficients, typically by a third."}, "notes": ["BoltzTraP2 interpolated the bands from 46 k-points that symmetry leaves distinct, and misses further points near the edges by about 1 meV.", "Each mass is that of one parabolic band with as many holes and the same conductivity or Seebeck coefficient.", "The values without an axis are for grains of all orientations side by side.", "While one sign of carrier conducts, the coefficient depends on how the relaxation time changes with energy, and not on its length. The second set of values has scattering in proportion to the density of states, which in doped crystals missed measurements by more, nearly always falling short, and sometimes had the wrong sign.", "Doping only moves the Fermi level in the static crystal's bands, which is crude at 10²¹ per cm³. Phonon drag and polarons are left out, and whether the crystal can be so doped or so heated isn't calculated.", "The remaining notes are on the crystal's structure and ground state.", "In our tests on compounds of Rh, Ir, Pd, Pt or Au with oxygen or a halogen, the gap in r²SCAN was typically 30 to 50% narrower than HSE06's, which may itself be too wide.", "With spin–orbit coupling a gap in r²SCAN is usually too narrow, so it needn't be nearer the real one than the gap without."], "caution": "Some of these results are doubtful; see the notes after them.", "values": {"net_doping_per_cm3": [1e+18, 1e+19, 1e+20, 1e+21], "seebeck_coefficient_microvolt_per_K": {"300 K": [815, 617, 419, 221], "600 K": [838, 639, 440, 238], "900 K": [843, 644, 446, 243]}, "seebeck_coefficient_with_scattering_by_density_of_states_microvolt_per_K": {"300 K": [771, 573, 376, 190], "600 K": [824, 626, 427, 227], "900 K": [836, 638, 439, 237]}, "seebeck_coefficient_by_axis_microvolt_per_K": {"a": {"300 K": [824, 626, 428, 229], "600 K": [841, 643, 444, 242], "900 K": [845, 646, 447, 245]}, "c": {"300 K": [766, 568, 369, 171], "600 K": [808, 609, 411, 209], "900 K": [826, 628, 429, 228]}}, "conductivity_over_relaxation_time_1e18_per_ohm_m_s": {"300 K": [0.0025, 0.025, 0.24, 2.3], "600 K": [0.0015, 0.015, 0.15, 1.5], "900 K": [0.0011, 0.011, 0.11, 1.0]}, "conductivity_over_relaxation_time_by_axis_1e18_per_ohm_m_s": {"a": {"300 K": [0.0031, 0.031, 0.31, 3.0], "600 K": [0.0021, 0.021, 0.2, 2.0], "900 K": [0.0015, 0.015, 0.15, 1.4]}, "c": {"300 K": [0.0012, 0.012, 0.11, 0.96], "600 K": [0.00053, 0.0053, 0.052, 0.47], "900 K": [0.00033, 0.0033, 0.033, 0.31]}}, "fermi_level_below_the_valence_band_top_eV": {"300 K": [-0.19, -0.13, -0.07, -0.01], "600 K": [-0.43, -0.31, -0.19, -0.07], "900 K": [-0.68, -0.5, -0.32, -0.14]}, "conductivity_mass_in_electron_masses": {"300 K": [11, 11, 12, 12], "600 K": [18, 18, 18, 19], "900 K": [26, 26, 26, 27]}, "seebeck_mass_in_electron_masses": {"300 K": [12, 12, 12, 11], "600 K": [7.2, 7.2, 7.1, 6.6], "900 K": [5.0, 5.0, 5.0, 4.6]}, "highest_power_factor_over_relaxation_time_1e10_W_per_m_K2_s": {"300 K": 11, "600 K": 8.3, "900 K": 6.1}, "doping_at_that_power_factor_per_cm3": {"300 K": 1e+21, "600 K": 1e+21, "900 K": 1e+21}, "seebeck_coefficient_at_that_power_factor_microvolt_per_K": {"300 K": 221, "600 K": 238, "900 K": 243}, "gap_of_these_bands_eV": 4.61}, "structure": {"cell": {"a": 6.169, "c": 11.95}, "sites": [["Rb", "4a", 0, 0, 0.25], ["Au", "4d", 0, 0.5, 0], ["F", "16l", 0.1577, 0.6577, 0.1135]], "relaxed_in": "r²SCAN", "starting_structure": "a measured one from the Crystallography Open Database"}, "ground_state": {"method": "r²SCAN", "program": "dft", "energy_above_hull_meV_per_atom": 0, "magnetic_order": "none"}, "notes_on_the_results": {"notes": ["The holes are so heavy that they may hop rather than move in bands, which the calculation assumes.", "The bands are r²SCAN's, corrected by a fit to HSE06's own levels at 37 k-points. Near the edges the fit misses a point that is left out of it by about 1 meV, on average.", "The bands have a gap of 4.61 eV, against a gap of 2.91 eV in r²SCAN with spin–orbit coupling.", "Within 0.3 eV of their top, the valence bands have maxima at the zone-boundary point k = (0, 0, 1) (one valley), at the zone-boundary point k = (0.5, 0.5, 0) (2 valleys), at the zone-boundary point k = (0.5, 0.5, 0.5) (2 valleys, 0.05 eV lower) and at a point near k = (0, 0, 0.5) (2 valleys, 0.05 eV lower). Here k is in the reciprocal axes of the conventional cell. Valleys with a barrier of under 15 meV between them count as one.", "The highest power factor is sought among the dopings of 10¹⁷ to 10²¹ per cm³ that give the coefficient the carriers' own sign, and leave the Fermi level within 0.5 eV of the gap. At 300, 600 and 900 K it is still rising at one of those limits."]}, "run_times": {"this_property": ["r²SCAN+SOC single point with band energies, 3 runs (12 atoms, 36 k-points): from 5 s (bands at 8 k-points) to 16 s (bands at 39 k-points) on 16 vCPUs (AMD EPYC), summing to 32 s.", "r²SCAN+SOC single point with band energies (12 atoms, 36 k-points, bands at 5 k-points): 16 s on 4 vCPUs (AMD EPYC).", "Gaussian-process model of a hybrid's correction to the bands, 3 runs: 1 s each on 4 vCPUs (AMD EPYC), summing to 3 s.", "HSE06+SOC single point with band energies, 2 runs (12 atoms, 16 k-points, light settings): 54 s (bands at 14 k-points) and 80 s (bands at 18 k-points) on 16 vCPUs (AMD EPYC).", "BoltzTraP2, band interpolation and Boltzmann transport (12 atoms, 8 bands, 46 irreducible k-points): 5 s on 4 vCPUs (AMD EPYC).", "BoltzTraP2, band interpolation and search for valleys (12 atoms, 8 bands, 46 irreducible k-points): 2 s on 4 vCPUs (AMD EPYC).", "Together these used 46 vCPU-minutes."]}}